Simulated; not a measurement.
{"formula": "Mg2ZnBi2", "space_group": "Ibam", "property": "electric field gradients and quadrupole couplings", "method": {"name": "r²SCAN+rVV10", "program": "dft", "known_error": "In our tests on 74 crystals, 83 quadrupole couplings of various elements lay typically 10% from the measured ones, and within 25% four times in five, though small ones can be far off."}, "notes": ["The gradients are for atoms at rest. Vzz is the tensor's principal value of largest size. A coupling is the size of eQVzz/h, for the isotope's tabulated quadrupole moment Q (Stone, IAEA, INDC(NDS)-0833, 2021, and for Bi arXiv:2503.19488). The gradients are calculated with harder PAW data than usual, which can change the gradients at elements other than Bi by about a tenth.", "Spin–orbit coupling is left out, which can move the gradients at and beside Bi. In our tests it moved some heavy elements' by next to nothing, and Bi's in Bi₂Se₃ by over half."], "caution": "Some of these results are doubtful; see the notes after them.", "values": {"sites": {"Mg": {"Vzz_1e21_V_per_m2": 0.44, "asymmetry": 0.12, "isotope": "25Mg", "quadrupole_coupling_size_MHz": 2.14, "highest_NQR_line_MHz": 0.64}, "Zn": {"Vzz_1e21_V_per_m2": 0.98, "asymmetry": 0.25, "isotope": "67Zn", "quadrupole_coupling_size_MHz": 2.89, "highest_NQR_line_MHz": 0.855}, "Bi": {"Vzz_1e21_V_per_m2": 28.7, "asymmetry": 0.32, "Vzz_axis": "at 31° to its shortest bond (to Zn)", "isotope": "209Bi", "quadrupole_coupling_size_MHz": 293, "highest_NQR_line_MHz": 48.4}}}, "structure": {"cell": {"a": 6.957, "b": 12.365, "c": 5.817}, "sites": [["Mg", "8j", 0.1588, 0.3977, 0], ["Zn", "4a", 0, 0, 0.25], ["Bi", "8j", 0.2356, 0.1467, 0]], "relaxed_in": "r²SCAN+rVV10", "starting_structure": "a guess, made by putting other elements into another crystal's structure, and relaxing or resizing it with learned potentials"}, "ground_state": {"method": "r²SCAN+rVV10", "program": "dft", "energy_above_hull_meV_per_atom": 57, "magnetic_order": "none"}, "notes_on_the_results": {"notes": ["By Löwdin's projections, Bi's p orbital along the axis of Vzz holds 1.41 electrons, and the two across it 1.53 each on average. These counts move charge from anions to cations, so they compare only between sites with like neighbours, and to about 0.03 electron. In our tests an imbalance of under 0.2 electron followed the gradient poorly.", "At Mg and Zn, a coarser mesh of k-points may change the gradient by up to a quarter, or by 0.04 × 10²¹ V/m² where it is small.", "The remaining notes are on the crystal's structure and ground state.", "Another structure of this formula, one built by analogy with a form of Mg₂ZnAs₂, in space group P3m1, lies 8 meV per atom below the crystal.", "Spin–orbit coupling takes the ground state's density of states at the Fermi level from 0.16 to 0.23 per eV per atom."]}, "run_times": {"this_property": ["r²SCAN+rVV10 single point with electric field gradients, 2 runs (10 atoms, 800 eV cutoff): 39 s (784 k-points) and 76 s (1,568 k-points) on 16 vCPUs (AMD EPYC).", "r²SCAN+rVV10 single point (10 atoms, 432 k-points): 14 s on 16 vCPUs (AMD EPYC).", "Together these used 34 vCPU-minutes."]}}